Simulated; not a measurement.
{"series": "Guests making the same hops into vacancies of amorphous TaC, in which only the guest changes", "guest": "Sb", "host": "amorphous TaC", "what": "One Sb atom on a site of Ta, hopping into a vacancy of that site's element beside it. A real glass needn't diffuse by vacancies, which can close up, above all when it's warm.", "method": "Plane-wave PAW DFT in our DFT code, in neutral cells at the host's own lattice, with a Gaussian smearing of 0.1 eV and no vibrational terms. r²SCAN relaxed the atoms to about 0.025 eV/Å, and ran climbing-image elastic bands to 0.06, at the one k-point (¼, ¼, ¼) and without the program's default test that a top has only one unstable direction. Its energies are single points with a search for lower electronic states, on a shifted 2×2×2 mesh, with a smooth cutoff centred on 510 eV, and are extrapolated to no smearing. PBEsol and RPBE have the same structures, scaled to the host's volume in that functional, with no relaxation or search of their own, so a very low barrier can come out negative. They start from r²SCAN's state, or for a foreign guest from V to Ni afresh, with a moment on it.", "search": "The learned potential PET-MAD-S 1.6 tried 24 random vacancies, each with up to three of its nearest like atoms. 20 stayed open at both ends of a hop with a barrier, and each took its easiest such hop. r²SCAN ran 12 of them for the host's own atom, and these are among those that it confirmed. So they aren't a fair sample of all its sites, and probably favour that atom over a guest. A guest starts from that atom's band. The potential also relaxed three bowed paths for it, and r²SCAN ran the lowest that went another way, if that was about as low. Other neighbours' hops, and the vacancy's way back round the guest, weren't tried.", "definitions": "The substitution energy is that of exchanging a host atom for the guest, with both elements as reservoirs. It and the binding count from any lower state to which the host relaxed once its atom was put back (host_settled_by_eV). A vacancy's formation energy is against its own element too. The binding is positive where the guest makes the vacancy cheaper to form. The barrier is the path's top over its start. The activation over the host's own atom is the guest's barrier, less that atom's on the same hop and less the binding. An element's reference is its crystal, relaxed in each functional: rhombohedral Sb; body-centred cubic Ta. A rate is (kT/h) exp(−barrier/kT), with that prefactor assumed, for a guest that is already at the start. It ignores the hop back, and so is no rate of diffusion. Neighbours lie within 0.45 Å of the sum of the two covalent radii. Charges and volumes are Bader's, and are null where the program warned of unstable basins at or beside the guest, and for Be, whose charges proved erratic. Moments are Hirshfeld's, and in a host that is otherwise no magnet a small one on the cell alone may be an artefact. atoms_near lists those within 3.6 Å of the guest, by their x, y and z from it in Å. band is at the one k-point, and gives each image's distance of the guest from its start in Å, and its energy in eV. Of the other bands, an unfinished one was usually stopped as too high, so its top is no saddle, and one to no well ends under 0.05 eV below its top. band's_warnings are the program's own codes. estimated_change_at_a_relaxed_volume_eV comes from the pressures and the bulk modulus, and isn't included in any value.", "lab_check": "This sort of host hasn't been checked. In metallic glasses, changes between guests in the main method's mean activation over the host's own atom missed those in measured activation energies of diffusion by 105% of their size.", "known_errors": "Sites differ, and one guest's barriers in one host scatter by a median 60% of their mean. A missed path leaves a barrier too high. Twice as many bowed paths from another seed moved 48 barriers by a mean of 0.000 eV (0.0% of their mean size). Going from the one k-point to the mesh moved 1309 barriers of voids and vacancies by a mean of 0.05 eV (5% of their mean size), and a 3×3×3 mesh then moved 16 voids' barriers by a mean of 0.02 eV (1% of their mean size). VASP's r²SCAN, on the same structures, differed from 23 barriers by a mean of 0.005 eV (0.5% of their mean size). The test of a top's order left 13 voids' barriers unchanged, 12 of them in metallic glasses. Three more, in trial cells of nitrides, gave no comparison, as the repeat found a lower start. No larger cell was tried.", "the_host": {"cells": "3 periodic cells with no surface, chosen from four or five for a low energy and no strong Bragg peak, though so small a cell can be partly ordered or demixed. Learned potentials quenched them from the melt (NEP89, under 1 GPa, at about 800 K/ps; PET-MAD-S 1.6 at about 400 K/ps). The learned PET-MAD-S 1.6 annealed each briefly and kept whichever of 440 or more local disturbances, swaps of unlike atoms among them, lowered it, and r²SCAN relaxed it to about zero stress. Such a glass can still settle further, and a deposited film can be more porous, less pure or crystalline.", "atoms_in_a_cell": {"C": 56, "Ta": 56}, "in_r²SCAN_without_spin": {"density_g_cm3": 13.17, "one_cell's_rough_bulk_modulus_GPa": 240, "states_at_the_Fermi_level_per_eV_and_atom": 0.29, "mean_Bader_charges_e": {"C": -1.66, "Ta": 1.66}}}, "over_the_hops": {"on_Ta_sites": {"substitution_energy_eV": {"count": 4, "mean": {"r²SCAN": 4.34, "PBEsol": 4.15, "RPBE": 4.09}, "r²SCAN's_range": [3.13, 5.27], "r²SCAN's_standard_error": 0.46, "methods'_agreement_beyond_0.05_eV": {"on_each_member's_sign": {"agree": 4, "disagree": 0}, "on_each_pair's_order": {"agree": 6, "disagree": 0}}}, "binding_to_the_vacancy_eV": {"count": 4, "mean": {"r²SCAN": 0.69, "PBEsol": 0.76, "RPBE": 0.69}, "r²SCAN's_range": [0.17, 1.14], "r²SCAN's_standard_error": 0.24, "methods'_agreement_beyond_0.05_eV": {"on_each_member's_sign": {"agree": 4, "disagree": 0}, "on_each_pair's_order": {"agree": 5, "disagree": 0, "too_close_to_tell": 1}}}, "barrier_eV": {"count": 3, "mean": {"r²SCAN": 0.83, "PBEsol": 0.85, "RPBE": 0.84}, "r²SCAN's_range": [0.79, 0.86], "r²SCAN's_standard_error": 0.02, "methods'_agreement_beyond_0.05_eV": {"on_each_member's_sign": {"agree": 3, "disagree": 0}, "on_each_pair's_order": {"agree": 1, "disagree": 0, "too_close_to_tell": 2}}}, "activation_over_the_host's_own_atom_eV": {"count": 3, "mean": {"r²SCAN": -1.32, "PBEsol": -1.41, "RPBE": -1.27}, "r²SCAN's_range": [-1.8, -0.79], "r²SCAN's_standard_error": 0.29, "methods'_agreement_beyond_0.05_eV": {"on_each_member's_sign": {"agree": 3, "disagree": 0}, "on_each_pair's_order": {"agree": 2, "disagree": 1}}}}}, "hops": [{"hop": 1, "cell": 1, "between_sites_of": "Ta", "no_barrier": "From both sites the guest relaxed to within 1 Å of one place, so it makes no hop between them.", "substitution_energy_eV": {"r²SCAN": 4.23, "PBEsol": 4.06, "RPBE": 3.96}, "binding_to_the_vacancy_eV": {"r²SCAN": 1.05, "PBEsol": 1.19, "RPBE": 0.99}, "barrier_of_the_host's_own_atom_eV": {"r²SCAN": 0.95, "PBEsol": 1.05, "RPBE": 0.99}, "in_r²SCAN": {"with_no_vacancy": {"distance_from_the_site_Å": 0.3, "neighbours": {"C": {"count": 3, "shortest_Å": 2.32, "mean_Å": 2.44}, "Ta": {"count": 9, "shortest_Å": 2.82, "mean_Å": 3.08}}, "charge_e": 0.26, "volume_Å³": 19.3, "moment_μB": 0.0}, "at_the_start": {"neighbours": {"C": {"count": 2, "shortest_Å": 2.13, "mean_Å": 2.25}, "Ta": {"count": 8, "shortest_Å": 2.99, "mean_Å": 3.21}}, "charge_e": 0.62, "volume_Å³": 20.6, "moment_μB": 0.0}}}, {"hop": 2, "cell": 2, "between_sites_of": "Ta", "doubts": ["Some of these results are doubtful; see the notes after them."], "barrier_eV": {"r²SCAN": 0.86, "PBEsol": 0.99, "RPBE": 0.96}, "end_over_start_eV": {"r²SCAN": 0.1, "PBEsol": 0.29, "RPBE": 0.16}, "substitution_energy_eV": {"r²SCAN": 5.27, "PBEsol": 4.99, "RPBE": 4.93}, "binding_to_the_vacancy_eV": {"r²SCAN": 0.17, "PBEsol": 0.17, "RPBE": 0.18}, "activation_over_the_host's_own_atom_eV": {"r²SCAN": -0.79, "PBEsol": -0.65, "RPBE": -0.64}, "barrier_of_the_host's_own_atom_eV": {"r²SCAN": 1.48, "PBEsol": 1.48, "RPBE": 1.42}, "vacancy's_formation_energy_with_no_guest_eV": {"r²SCAN": 2.58, "PBEsol": 2.63, "RPBE": 2.32}, "log10_of_the_hop's_rate_per_s": {"100 °C": {"r²SCAN": 1.3, "PBEsol": -0.5, "RPBE": -0.1, "spread": 1.8}, "400 °C": {"r²SCAN": 6.7, "PBEsol": 5.7, "RPBE": 6.0, "spread": 1.0}}, "in_r²SCAN": {"with_no_vacancy": {"distance_from_the_site_Å": 0.2, "neighbours": {"C": {"count": 5, "shortest_Å": 2.32, "mean_Å": 2.42}, "Ta": {"count": 10, "shortest_Å": 2.81, "mean_Å": 3.16}}, "charge_e": 0.82, "volume_Å³": 16.6, "moment_μB": 0.0}, "at_the_start": {"neighbours": {"C": {"count": 3, "shortest_Å": 2.2, "mean_Å": 2.25}, "Ta": {"count": 8, "shortest_Å": 2.93, "mean_Å": 3.18}}, "charge_e": 1.04, "volume_Å³": 17.2, "moment_μB": 0.0, "atoms_near": "C 0.31 -0.97 1.96; C -1.09 1.94 -0.11; C 1.89 1.11 0.74; C -0.93 -2.35 -0.67; C 1.13 0.64 -2.42; Ta 2.51 -0.90 1.22; Ta 0.45 2.55 1.41; Ta -1.17 -2.31 1.40; Ta 1.20 -3.01 -0.39; C -2.82 -1.07 1.26; Ta -0.42 -1.86 -2.69; Ta 2.27 2.07 -1.21; C 0.54 1.89 -2.71; C -2.02 -0.34 -2.67; Ta -2.67 1.40 -1.49; Ta -2.95 -1.41 -0.88"}, "at_the_top": {"neighbours": {"C": {"count": 5, "shortest_Å": 2.12, "mean_Å": 2.26}, "Ta": {"count": 6, "shortest_Å": 2.86, "mean_Å": 3.03}}, "charge_e": 1.27, "volume_Å³": 15.7, "moment_μB": 0.0}, "moving_most_across_the_top": "C, 2.3 Å from the guest", "at_the_end": {"neighbours": {"C": {"count": 4, "shortest_Å": 2.11, "mean_Å": 2.29}, "Ta": {"count": 6, "shortest_Å": 2.77, "mean_Å": 3.01}}, "charge_e": 1.1, "volume_Å³": 16.8, "moment_μB": 0.0}, "jump_Å": 2.14, "neighbours_left_behind": 8, "other_atoms_that_moved_over_1_Å": [], "band": [[0.0, 0.0], [0.4, 0.06], [1.2, -0.15], [1.6, -0.2], [2.1, -0.16], [2.3, -0.07], [2.3, 0.84], [2.3, 0.25], [2.1, 0.14]], "band's_warnings": ["neb_end_point"], "moved_with_spin": false, "rise_in_the_cell's_pressure_from_start_to_top_GPa": 0.43, "estimated_change_at_a_relaxed_volume_eV": {"barrier": 0.0}}, "notes_on_the_results": {"doubts": ["The motion across the top is chiefly that of other atoms, so the barrier of the hopping atom's own step may differ."]}}, {"hop": 3, "cell": 2, "between_sites_of": "Ta", "doubts": ["Some of these results are doubtful; see the notes after them."], "barrier_eV": {"r²SCAN": 0.83, "PBEsol": 1.06, "RPBE": 0.92}, "end_over_start_eV": {"r²SCAN": 0.74, "PBEsol": 1.05, "RPBE": 0.87}, "substitution_energy_eV": {"r²SCAN": 4.73, "PBEsol": 4.39, "RPBE": 4.42}, "binding_to_the_vacancy_eV": {"r²SCAN": 1.14, "PBEsol": 1.23, "RPBE": 1.19}, "activation_over_the_host's_own_atom_eV": {"r²SCAN": -1.8, "PBEsol": -1.64, "RPBE": -1.66}, "barrier_of_the_host's_own_atom_eV": {"r²SCAN": 1.49, "PBEsol": 1.47, "RPBE": 1.4}, "vacancy's_formation_energy_with_no_guest_eV": {"PBEsol": 3.8, "RPBE": 3.34}, "log10_of_the_hop's_rate_per_s": {"100 °C": {"r²SCAN": 1.7, "PBEsol": -1.4, "RPBE": 0.4, "spread": 3.1}, "400 °C": {"r²SCAN": 6.9, "PBEsol": 5.2, "RPBE": 6.2, "spread": 1.7}}, "in_r²SCAN": {"with_no_vacancy": {"distance_from_the_site_Å": 0.3, "neighbours": {"C": {"count": 4, "shortest_Å": 2.23, "mean_Å": 2.41}, "Ta": {"count": 6, "shortest_Å": 2.79, "mean_Å": 3.01}}, "charge_e": 0.81, "volume_Å³": 17.3, "moment_μB": 0.0}, "at_the_start": {"neighbours": {"C": {"count": 2, "shortest_Å": 2.12, "mean_Å": 2.32}, "Ta": {"count": 6, "shortest_Å": 2.92, "mean_Å": 3.21}}, "charge_e": 0.79, "volume_Å³": 20.1, "moment_μB": 0.0, "atoms_near": "C 1.08 -1.77 0.42; C -1.15 1.39 -1.77; C -1.81 1.48 1.44; C -1.20 -2.07 -1.39; Ta -0.67 0.18 2.83; Ta 0.58 2.55 -1.30; C 2.36 1.43 -1.21; C 1.32 1.32 2.37; Ta -2.42 -0.38 -1.83; C -2.02 -1.59 1.87; Ta 0.46 -3.31 -0.69; Ta -3.31 0.01 0.90; C 1.67 0.15 3.06; Ta 0.20 -2.69 2.28; Ta -2.44 2.58 -0.45"}, "at_the_top": {"neighbours": {"C": {"count": 4, "shortest_Å": 2.01, "mean_Å": 2.17}, "Ta": {"count": 6, "shortest_Å": 3.06, "mean_Å": 3.25}}, "charge_e": 1.38, "volume_Å³": 17.1, "moment_μB": 0.0, "atoms_near": "C -0.40 0.70 -1.84; C -0.97 -1.91 0.09; C -0.85 0.92 1.84; C 1.89 -1.17 0.47; C -0.49 -0.26 2.63; Ta 2.86 0.62 0.87; Ta 0.57 2.77 1.19; Ta 0.89 -3.04 0.27; Ta 2.62 -1.19 -1.71; Ta 1.46 -1.57 2.67; Ta -1.64 2.32 -1.94"}, "moving_most_across_the_top": "C, 2.0 Å from the guest", "at_the_end": {"neighbours": {"C": {"count": 4, "shortest_Å": 2.01, "mean_Å": 2.2}, "Ta": {"count": 7, "shortest_Å": 3.06, "mean_Å": 3.27}}, "charge_e": 1.25, "volume_Å³": 17.8, "moment_μB": 0.0}, "jump_Å": 2.18, "neighbours_left_behind": 6, "other_atoms_that_moved_over_1_Å": ["C 1.4"], "band": [[0.0, 0.0], [0.4, 0.05], [0.8, -0.01], [1.0, 0.0], [1.3, 0.23], [1.7, 0.46], [2.1, 0.38], [2.2, 0.42], [2.2, 0.89], [2.2, 0.82], [2.2, 0.79]], "band's_warnings": ["neb_end_point"], "moved_with_spin": false, "rise_in_the_cell's_pressure_from_start_to_top_GPa": 0.93, "estimated_change_at_a_relaxed_volume_eV": {"barrier": -0.03}}, "notes_on_the_results": {"doubts": ["The motion across the top is chiefly that of other atoms, so the barrier of the hopping atom's own step may differ."]}}, {"hop": 4, "cell": 3, "between_sites_of": "Ta", "barrier_eV": {"r²SCAN": 0.79, "PBEsol": 0.49, "RPBE": 0.64}, "end_over_start_eV": {"r²SCAN": 0.66, "PBEsol": 0.44, "RPBE": 0.49}, "substitution_energy_eV": {"r²SCAN": 3.13, "PBEsol": 3.17, "RPBE": 3.06}, "binding_to_the_vacancy_eV": {"r²SCAN": 0.4, "PBEsol": 0.46, "RPBE": 0.42}, "activation_over_the_host's_own_atom_eV": {"r²SCAN": -1.37, "PBEsol": -1.93, "RPBE": -1.5}, "barrier_of_the_host's_own_atom_eV": {"r²SCAN": 1.77, "PBEsol": 1.96, "RPBE": 1.72}, "vacancy's_formation_energy_with_no_guest_eV": {"r²SCAN": 3.44, "PBEsol": 4.07, "RPBE": 3.24}, "log10_of_the_hop's_rate_per_s": {"100 °C": {"r²SCAN": 2.2, "PBEsol": 6.3, "RPBE": 4.3, "spread": 4.1}, "400 °C": {"r²SCAN": 7.2, "PBEsol": 9.5, "RPBE": 8.4, "spread": 2.3}}, "in_r²SCAN": {"with_no_vacancy": {"distance_from_the_site_Å": 0.7, "neighbours": {"Ta": {"count": 7, "shortest_Å": 2.85, "mean_Å": 2.98}}, "charge_e": -0.7, "volume_Å³": 24.9, "moment_μB": 0.0}, "at_the_start": {"neighbours": {"C": {"count": 1, "shortest_Å": 2.28, "mean_Å": 2.28}, "Ta": {"count": 6, "shortest_Å": 2.89, "mean_Å": 3.06}}, "charge_e": -0.13, "volume_Å³": 25.1, "moment_μB": 0.0, "atoms_near": "C -2.21 -0.15 0.51; Ta -1.51 -0.94 2.28; Ta 1.36 -2.07 1.50; C 0.74 -1.27 -2.59; Ta -2.49 1.28 -1.05; C 2.37 1.66 0.78; Ta 1.44 0.87 2.52; Ta -1.96 1.76 1.67; C 1.39 1.82 -2.29; C -1.11 3.08 -0.02; Ta -0.70 0.02 -3.34; C 0.39 -3.43 -0.02; Ta 1.75 -2.76 -1.49"}, "at_the_top": {"neighbours": {"C": {"count": 2, "shortest_Å": 2.14, "mean_Å": 2.23}, "Ta": {"count": 6, "shortest_Å": 2.98, "mean_Å": 3.17}}, "charge_e": 0.68, "volume_Å³": 22.0, "moment_μB": 0.0, "atoms_near": "C -0.88 1.33 1.43; C -1.19 1.00 -1.72; C 2.24 -0.08 -1.73; Ta 0.81 1.19 -2.61; Ta -1.14 2.80 -0.10; C 1.98 -2.17 0.76; Ta 0.08 0.36 3.02; C -0.89 -2.85 0.62; C -0.24 -2.13 -2.21; Ta -2.41 -1.37 1.56; Ta -3.19 0.32 -0.97; Ta 0.46 -2.62 2.21; Ta 0.81 -3.34 -0.87"}, "moving_most_across_the_top": "C, 2.1 Å from the guest", "at_the_end": {"neighbours": {"C": {"count": 2, "shortest_Å": 2.11, "mean_Å": 2.19}, "Ta": {"count": 8, "shortest_Å": 3.04, "mean_Å": 3.24}}, "charge_e": 0.75, "volume_Å³": 20.3, "moment_μB": 0.0}, "jump_Å": 2.3, "neighbours_left_behind": 3, "other_atoms_that_moved_over_1_Å": [], "band": [[0.0, 0.0], [0.0, 0.04], [0.1, 0.08], [0.5, 0.18], [1.0, 0.45], [1.6, 0.72], [2.1], [2.3, 0.81]], "moved_with_spin": false, "rise_in_the_cell's_pressure_from_start_to_top_GPa": 0.3, "estimated_change_at_a_relaxed_volume_eV": {"barrier": -0.02}}}], "run_times": ["r²SCAN relaxations and elastic bands in our DFT code, for a hop into a vacancy, 4 runs (111 atoms): 25 to 54 s each on one H200.", "searches for lower electronic states, and single points in r²SCAN, PBEsol and RPBE, in our DFT code, 6 runs (111 to 112 atoms): 33 to 118 s each on one H200.", "a search for paths on the learned potential PET-MAD-S 1.6, 4 runs (111 atoms): 44 to 728 s each on 4 vCPUs (AMD EPYC).", "r²SCAN relaxations and elastic bands in our DFT code, for a hop into a vacancy, 4 runs (111 atoms): 19 to 61 s each on one H100.", "searches for lower electronic states, and single points in r²SCAN, PBEsol and RPBE, in our DFT code, 9 runs (111 to 112 atoms): 33 to 143 s each on one H100.", "r²SCAN relaxations in our DFT code, of a guest on the host's site, 4 runs (112 atoms): 474 to 661 s each on 8 vCPUs (Intel Xeon).", "r²SCAN relaxation of an element's crystal in our DFT code, 2 runs (1 to 2 atoms): 11 to 18 s each on 8 vCPUs (AMD EPYC).", "PBEsol relaxation of an element's crystal in our DFT code, 2 runs (1 to 2 atoms): 8 to 12 s each on 8 vCPUs (AMD EPYC).", "RPBE relaxation of an element's crystal in our DFT code, 2 runs (1 to 2 atoms): 9 to 16 s each on 8 vCPUs (AMD EPYC)."]}